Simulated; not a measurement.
{"formula": "BiIn3S4", "space_group": "Cc", "property": "point defect", "of": {"defect": "Sn on Bi's site"}, "method": {"name": "r²SCAN+rVV10 supercell at one k-point, searched from several starting structures in PBEsol, corrected for its size, and set against HSE06's band edges", "program": "VASP 6.6.1, with our DFT code for the band edges and the permittivity, and pydefect 0.10.1 for the correction", "known_error": "Twenty-four acceptors' levels were 0.26 eV from measured ones on average, and mostly too deep; formation energies were 0.5 eV off for Schottky and Frenkel pairs, nearly all in halides, and a like calculation of neutral oxygen vacancies was 0.8 eV off."}, "notes": ["Charges from +3 to −1 were calculated, in a supercell of 48 atoms whose images lie 10.4 Å apart. There, at one mean-value k-point, away from Γ, VASP relaxed 16 defect structures with PBEsol, and then, with r²SCAN+rVV10, the best at each charge that the defect held. A relaxation stops, often at its first step in the second functional, once it is predicted to gain under 4 meV more in the first or 8 meV in the second, and that gain is counted. One that runs out of steps may have up to 50 meV left. The size correction (after Kumagai and Oba) uses a static permittivity of 15 to 21 by axis.", "This Sn has no valence electron left to give once the defect's charge is −1, so at +1 and +3 the further holes are on the host's atoms. Only the nearest neighbours are listed, so longer bonds may be left out.", "The remaining notes are on the crystal's structure and ground state.", "With spin–orbit coupling a gap in r²SCAN+rVV10 is usually too narrow, so it needn't be nearer the real one than the gap without."], "caution": "Some of these results are doubtful; see the notes after them.", "structure": {"cell": {"a": 13.401, "b": 7.148, "c": 8.696, "beta": 102.54}, "sites": [["Bi", "4a", 0, 0.0901, 0], ["In", "4a", 0.0297, 0.3911, 0.7802], ["In", "4a", 0.278, 0.0822, 0.6333], ["In", "4a", 0.3022, 0.3843, 0.287], ["S", "4a", 0.1734, 0.3974, 0.6315], ["S", "4a", 0.1995, 0.0974, 0.3321], ["S", "4a", 0.3701, 0.2204, 0.0705], ["S", "4a", 0.453, 0.2276, 0.7365]], "relaxed_in": "r²SCAN+rVV10", "starting_structure": "a calculated one from the Alexandria database"}, "values": {"host_band_gap_eV": 1.2, "stable_charges": [3, 1, -1], "transition_levels": [{"charges": "+3/+1", "above_valence_band_eV": 0.48, "below_conduction_band_eV": 0.72}, {"charges": "+1/-1", "above_valence_band_eV": 1.06, "below_conduction_band_eV": 0.14}], "formation_energy_with_fermi_level_at_valence_band_top_eV": {"+3": -1.65, "+2": -1.0, "+1": -0.68, "-1": 1.43}, "formation_energy_with_fermi_level_in_mid_gap_eV": -0.08, "growth_for_these_energies": {"favours_the_defect": "most", "chemical_potentials_from_elements_at_0_K_eV": {"Sn": -0.13, "Bi": 0.0}, "in_equilibrium_with": ["the phases into which the crystal would decompose, in its place", "elemental Bi", "solid BiInS (structure by analogy)", "solid In₄SnS₄ from the Materials Project"]}}, "ground_state": {"method": "r²SCAN+rVV10", "program": "our DFT code", "energy_above_hull_meV_per_atom": 118, "magnetic_order": "none"}, "notes_on_the_results": {"notes": ["Aligned by the mean electrostatic potential, HSE06's valence-band top lies 0.22 eV below r²SCAN+rVV10's, and its conduction-band bottom 0.09 eV above r²SCAN+rVV10's, whose gap is 0.89 eV with the supercell's settings. These values leave out spin–orbit coupling, which narrows the ground state's gap by 0.13 eV. Unless it is said below, a deep level stays put while those edges move, so its depth changes by that edge's shift.", "The level (+3/+1) takes more than one electron at once (negative U), and there the charge +2 lies 0.16 eV higher. The level (+1/−1) takes more than one electron at once (negative U), and there the charge 0 lies 0.13 eV higher by a hydrogen-like estimate.", "At a charge of −1, it has 2 S at 2.59 to 3.16 Å and 2 In at 2.87 to 2.99 Å, where Bi had 2 S at 2.62 to 3.29 Å and 2 In at 2.89 to 2.96 Å. At a charge of +1, it has 3 S at 2.57 to 3.12 Å and 1 In at 2.96 Å, where Bi had 1 S at 2.62 Å and 2 In at 2.89 to 2.96 Å (of which 1 In is now 3.81 Å away), and lies 0.6 Å off the site, and one S atom has moved 1.4 Å towards the defect's site. At a charge of +3, it has 5 S at 2.60 to 3.17 Å, where Bi had 1 S at 2.62 Å and 2 In at 2.89 to 2.96 Å (of which 2 In are now 3.45 to 4.03 Å away), and lies 0.9 Å off the site, and one S atom has moved 1.9 Å towards the defect's site.", "These energies put the crystal 118 meV per atom above its competing phases of other formulas, so it is taken as level with them, which narrows the chemical potentials' range or fixes them.", "At a charge of −1 at least one starting structure didn't settle, or rearranged the whole cell, and is left out.", "With the Fermi level less than 0.68 eV above the valence-band top its energy is below zero, so it would form until it had pushed the Fermi level back. No growth is in equilibrium with so unstable a crystal. Its own atoms' chemical potentials are on average 0.12 eV higher than those that are used, and one element's may be many times that, which would shift the formation energies, but not the levels.", "The remaining notes are on the crystal's structure and ground state.", "Spin–orbit coupling narrows the gap in r²SCAN+rVV10 little, if at all. In our tests on such compounds of Pb, Bi or Po, that gap was typically 20 to 30% narrower than HSE06's, which may itself be too wide."]}, "run_times": {"this_property": ["Our DFT code, r²SCAN single point, 2 runs (16 atoms): 21 s (30 k-points) and 37 s (120 k-points) on 4 vCPUs (Intel Xeon).", "Our DFT code, r²SCAN single point with band energies, 3 runs (16 atoms): from 15 s (48 k-points, bands at 4 k-points) to 47 s (72 k-points, bands at 22 k-points) on 4 vCPUs, summing to 1.8 min.", "Our DFT code, HSE06 single point with band energies (16 atoms, 36 k-points, bands at 1 k-point): 1.9 min on 16 vCPUs (AMD EPYC).", "Our DFT code, r²SCAN DFPT Γ-point phonons, permittivity and Born charges with their ground state (16 atoms, 72 k-points, 180-point k-mesh for the density and further k-points of its own for the field's response): 5.4 min on 16 vCPUs (Intel Xeon).", "pydefect, finite-size charge corrections, 17 runs: 2 s each on 4 vCPUs, summing to 34 s.", "Its runs, timed or not, include those on the perfect crystal, and any on an element, but not those behind its hull of competing phases."]}}